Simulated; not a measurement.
{"series": "A free film of non-polar orthorhombic (Pbcn) Hf0.5Zr0.5O2 with (001) faces, 6 layers of cations thick, at its crystal's own lattice, with both faces ended alike", "what_changes": "the ending", "about": "These values are gathered from the members' own records, and the series may have further members that aren't given here. A pair of members is compared in the methods that have both. The methods disagree on it if two put it in opposite orders, each by more than any stated margin, and it's otherwise too close to tell if one is within that margin. Signs are counted likewise. A percentage is null where the mean size is within the margin. Agreement between methods doesn't show that they're right.", "quantities": [{"quantity": "the film's gap, in eV", "methods_and_checks": [{"for": ["bare"], "about": "Single points, in VASP unless another code is named, on r²SCAN+rVV10 structures that the learned potential PET-MAD searched, at 0 K with static nuclei. One-shot HSE06 is HSE06's energy and levels on r²SCAN+rVV10's orbitals, without self-consistency. The crystals' ionisation energies in HSE06, one-shot or self-consistent, against 9 from photoemission on oxides and GaN: 7% off on average (our mark is 10%), and 3 are too large in size; the changes between them are 71% off (mark 50%), and 24 of 27 go the right way. This missed our marks. A search with twice the effort, from another seed, found a lower form, by over 0.02 J/m², in 0 of 40 bare films that keep their phase. The largest gain was 0.00 J/m², or 0% of their mean surface energy. The records give the forms so found, but a film with no such start may have missed as much. One-shot gaps are wider than self-consistent ones by 10% in TiO2, 32% in CeO2, and within 5% of them in our other compounds that had both."}, {"for": ["1 × (H2O taken up) on each face", "2 × (H2O taken up) on each face"], "about": "Single points, in VASP unless another code is named, on r²SCAN+rVV10 structures that the learned potential PET-MAD searched, at 0 K with static nuclei. One-shot HSE06 is HSE06's energy and levels on r²SCAN+rVV10's orbitals, without self-consistency. The crystals' ionisation energies in HSE06, one-shot or self-consistent, against 9 from photoemission on oxides and GaN: 7% off on average (our mark is 10%), and 3 are too large in size; the changes between them are 71% off (mark 50%), and 24 of 27 go the right way. This missed our marks. A search with twice the effort, from another seed, found a lower form, by over 0.02 J/m², in 3 of 34 films with an ending or moved ions that keep their phase. The largest gain was 0.09 J/m², or 8% of their mean surface energy. The records give the forms so found, but a film with no such start may have missed as much. With hydrogen on the faces, the levels depend on which of several nearly tied arrangements is lowest. In 33 of our first 94 watered films with several forms, those within 0.1 eV of each other differed by over 0.5 eV in the vacuum's step, and by up to 1.9 eV, or 30% of an ionisation energy. One-shot gaps are wider than self-consistent ones by 10% in TiO2, 32% in CeO2, and within 5% of them in our other compounds that had both."}], "members": [{"member": "bare", "r²SCAN+rVV10": 4.1, "one-shot HSE06": 5.23, "HSE06": 5.13}, {"member": "1 × (H2O taken up) on each face", "r²SCAN+rVV10": 4.67, "one-shot HSE06": 5.89, "HSE06": 5.79}, {"member": "2 × (H2O taken up) on each face", "r²SCAN+rVV10": 4.97, "one-shot HSE06": 6.21, "HSE06": 6.11}], "agreement": {"margin": 0.05, "all methods": {"on_each_member's_sign": {"agree": 3, "disagree": 0}, "on_each_pair's_order": {"agree": 3, "disagree": 0}}, "one-shot HSE06 against r²SCAN+rVV10": {"on_each_member's_sign": {"agree": 3, "disagree": 0}, "on_each_pair's_order": {"agree": 3, "disagree": 0}, "mean_difference": 1.2, "mean_absolute_difference_as_percent_of_the_mean_size": 26.1, "mean_absolute_difference_in_changes_between_members_as_percent_of_their_mean_size": 12.6}, "HSE06 against r²SCAN+rVV10": {"on_each_member's_sign": {"agree": 3, "disagree": 0}, "on_each_pair's_order": {"agree": 3, "disagree": 0}, "mean_difference": 1.1, "mean_absolute_difference_as_percent_of_the_mean_size": 23.9, "mean_absolute_difference_in_changes_between_members_as_percent_of_their_mean_size": 12.6}}}, {"quantity": "the crystal's ionisation energy through the film's faces, as their mean, in eV", "methods_and_checks": [{"for": ["bare"], "about": "Single points, in VASP unless another code is named, on r²SCAN+rVV10 structures that the learned potential PET-MAD searched, at 0 K with static nuclei. One-shot HSE06 is HSE06's energy and levels on r²SCAN+rVV10's orbitals, without self-consistency. The crystals' ionisation energies in HSE06, one-shot or self-consistent, against 9 from photoemission on oxides and GaN: 7% off on average (our mark is 10%), and 3 are too large in size; the changes between them are 71% off (mark 50%), and 24 of 27 go the right way. This missed our marks. A search with twice the effort, from another seed, found a lower form, by over 0.02 J/m², in 0 of 40 bare films that keep their phase. The largest gain was 0.00 J/m², or 0% of their mean surface energy. The records give the forms so found, but a film with no such start may have missed as much. One-shot gaps are wider than self-consistent ones by 10% in TiO2, 32% in CeO2, and within 5% of them in our other compounds that had both."}, {"for": ["1 × (H2O taken up) on each face", "2 × (H2O taken up) on each face"], "about": "Single points, in VASP unless another code is named, on r²SCAN+rVV10 structures that the learned potential PET-MAD searched, at 0 K with static nuclei. One-shot HSE06 is HSE06's energy and levels on r²SCAN+rVV10's orbitals, without self-consistency. The crystals' ionisation energies in HSE06, one-shot or self-consistent, against 9 from photoemission on oxides and GaN: 7% off on average (our mark is 10%), and 3 are too large in size; the changes between them are 71% off (mark 50%), and 24 of 27 go the right way. This missed our marks. A search with twice the effort, from another seed, found a lower form, by over 0.02 J/m², in 3 of 34 films with an ending or moved ions that keep their phase. The largest gain was 0.09 J/m², or 8% of their mean surface energy. The records give the forms so found, but a film with no such start may have missed as much. With hydrogen on the faces, the levels depend on which of several nearly tied arrangements is lowest. In 33 of our first 94 watered films with several forms, those within 0.1 eV of each other differed by over 0.5 eV in the vacuum's step, and by up to 1.9 eV, or 30% of an ionisation energy. One-shot gaps are wider than self-consistent ones by 10% in TiO2, 32% in CeO2, and within 5% of them in our other compounds that had both."}], "members": [{"member": "bare", "r²SCAN+rVV10": 7.5, "one-shot HSE06": 8.26, "HSE06": 8.25}, {"member": "1 × (H2O taken up) on each face", "r²SCAN+rVV10": 6.63, "one-shot HSE06": 7.38, "HSE06": 7.4}, {"member": "2 × (H2O taken up) on each face", "r²SCAN+rVV10": 7.02, "one-shot HSE06": 7.78, "HSE06": 7.81}], "agreement": {"margin": 0.05, "all methods": {"on_each_member's_sign": {"agree": 3, "disagree": 0}, "on_each_pair's_order": {"agree": 3, "disagree": 0}}, "one-shot HSE06 against r²SCAN+rVV10": {"on_each_member's_sign": {"agree": 3, "disagree": 0}, "on_each_pair's_order": {"agree": 3, "disagree": 0}, "mean_difference": 0.757, "mean_absolute_difference_as_percent_of_the_mean_size": 10.7, "mean_absolute_difference_in_changes_between_members_as_percent_of_their_mean_size": 1.1}, "HSE06 against r²SCAN+rVV10": {"on_each_member's_sign": {"agree": 3, "disagree": 0}, "on_each_pair's_order": {"agree": 3, "disagree": 0}, "mean_difference": 0.77, "mean_absolute_difference_as_percent_of_the_mean_size": 10.9, "mean_absolute_difference_in_changes_between_members_as_percent_of_their_mean_size": 4.6}}}, {"quantity": "the mean surface stress, in N/m", "methods_and_checks": [{"for": ["bare"], "about": "Single points, in VASP unless another code is named, on r²SCAN+rVV10 structures that the learned potential PET-MAD searched, at 0 K with static nuclei. One-shot HSE06 is HSE06's energy and levels on r²SCAN+rVV10's orbitals, without self-consistency. It hasn't been checked against measurements. A search with twice the effort, from another seed, found a lower form, by over 0.02 J/m², in 0 of 40 bare films that keep their phase. The largest gain was 0.00 J/m², or 0% of their mean surface energy. The records give the forms so found, but a film with no such start may have missed as much."}, {"for": ["1 × (H2O taken up) on each face", "2 × (H2O taken up) on each face"], "about": "Single points, in VASP unless another code is named, on r²SCAN+rVV10 structures that the learned potential PET-MAD searched, at 0 K with static nuclei. One-shot HSE06 is HSE06's energy and levels on r²SCAN+rVV10's orbitals, without self-consistency. It hasn't been checked against measurements. A search with twice the effort, from another seed, found a lower form, by over 0.02 J/m², in 3 of 34 films with an ending or moved ions that keep their phase. The largest gain was 0.09 J/m², or 8% of their mean surface energy. The records give the forms so found, but a film with no such start may have missed as much."}], "members": [{"member": "bare", "r²SCAN+rVV10": -0.21}, {"member": "1 × (H2O taken up) on each face", "r²SCAN+rVV10": -0.03}, {"member": "2 × (H2O taken up) on each face", "r²SCAN+rVV10": 0.11}]}, {"quantity": "the mean surface energy of its two faces, against free H2O at 0 K, in J/m²", "methods_and_checks": ["Single points, in VASP unless another code is named, on r²SCAN+rVV10 structures that the learned potential PET-MAD searched, at 0 K with static nuclei. One-shot HSE06 is HSE06's energy and levels on r²SCAN+rVV10's orbitals, without self-consistency. r²SCAN+rVV10's adsorption energies of water, with no vibrations, against 10 heats measured on oxides' powders: 39% off on average (our mark is 25%), and 10 are too large in size; the changes between them are 59% off (mark 50%), and 26 of 33 go the right way. This missed our marks. r²SCAN+rVV10's adsorption energies of water and ammonia, with no vibrations, against 6 from thermal desorption off single faces of TiO2 and MgO: 24% off on average (our mark is 25%), and 5 are too large in size; the changes between them are 40% off (mark 50%), and 6 of 6 go the right way. This met our marks. r²SCAN+rVV10's surface energies with water, against 7 measured on powders: 62% off on average (our mark is 25%), and 0 are too large in size; the changes between them are 92% off (mark 50%), and 13 of 17 go the right way. This missed our marks. A search with twice the effort, from another seed, found a lower form, by over 0.02 J/m², in 3 of 34 films with an ending or moved ions that keep their phase. The largest gain was 0.09 J/m², or 8% of their mean surface energy. The records give the forms so found, but a film with no such start may have missed as much."], "members": [{"member": "1 × (H2O taken up) on each face", "r²SCAN+rVV10": 0.84, "r²SCAN": 0.697, "PBEsol": 0.62, "LDA": 0.615, "one-shot HSE06": 0.662, "HSE06": 0.658}, {"member": "2 × (H2O taken up) on each face", "r²SCAN+rVV10": -0.211, "r²SCAN": -0.244, "PBEsol": -0.308, "LDA": -0.595, "one-shot HSE06": -0.136, "HSE06": -0.142}], "agreement": {"margin": 0.02, "all methods": {"on_each_member's_sign": {"agree": 2, "disagree": 0}, "on_each_pair's_order": {"agree": 1, "disagree": 0}}, "r²SCAN against r²SCAN+rVV10": {"on_each_member's_sign": {"agree": 2, "disagree": 0}, "on_each_pair's_order": {"agree": 1, "disagree": 0}, "mean_difference": -0.088, "mean_absolute_difference_as_percent_of_the_mean_size": 16.7, "mean_absolute_difference_in_changes_between_members_as_percent_of_their_mean_size": 10.5}, "PBEsol against r²SCAN+rVV10": {"on_each_member's_sign": {"agree": 2, "disagree": 0}, "on_each_pair's_order": {"agree": 1, "disagree": 0}, "mean_difference": -0.158, "mean_absolute_difference_as_percent_of_the_mean_size": 30.2, "mean_absolute_difference_in_changes_between_members_as_percent_of_their_mean_size": 11.7}, "LDA against r²SCAN+rVV10": {"on_each_member's_sign": {"agree": 2, "disagree": 0}, "on_each_pair's_order": {"agree": 1, "disagree": 0}, "mean_difference": -0.304, "mean_absolute_difference_as_percent_of_the_mean_size": 57.9, "mean_absolute_difference_in_changes_between_members_as_percent_of_their_mean_size": 15.1}, "one-shot HSE06 against r²SCAN+rVV10": {"on_each_member's_sign": {"agree": 2, "disagree": 0}, "on_each_pair's_order": {"agree": 1, "disagree": 0}, "mean_difference": -0.0515, "mean_absolute_difference_as_percent_of_the_mean_size": 24.1, "mean_absolute_difference_in_changes_between_members_as_percent_of_their_mean_size": 24.1}, "HSE06 against r²SCAN+rVV10": {"on_each_member's_sign": {"agree": 2, "disagree": 0}, "on_each_pair's_order": {"agree": 1, "disagree": 0}, "mean_difference": -0.0565, "mean_absolute_difference_as_percent_of_the_mean_size": 23.9, "mean_absolute_difference_in_changes_between_members_as_percent_of_their_mean_size": 23.9}}}, {"quantity": "the film's energy over the compound's usual crystal, against free H2O at 0 K, in meV per cation", "methods_and_checks": ["Single points, in VASP unless another code is named, on r²SCAN+rVV10 structures that the learned potential PET-MAD searched, at 0 K with static nuclei. One-shot HSE06 is HSE06's energy and levels on r²SCAN+rVV10's orbitals, without self-consistency. r²SCAN+rVV10's adsorption energies of water, with no vibrations, against 10 heats measured on oxides' powders: 39% off on average (our mark is 25%), and 10 are too large in size; the changes between them are 59% off (mark 50%), and 26 of 33 go the right way. This missed our marks. r²SCAN+rVV10's adsorption energies of water and ammonia, with no vibrations, against 6 from thermal desorption off single faces of TiO2 and MgO: 24% off on average (our mark is 25%), and 5 are too large in size; the changes between them are 40% off (mark 50%), and 6 of 6 go the right way. This met our marks. r²SCAN+rVV10's surface energies with water, against 7 measured on powders: 62% off on average (our mark is 25%), and 0 are too large in size; the changes between them are 92% off (mark 50%), and 13 of 17 go the right way. This missed our marks. A search with twice the effort, from another seed, found a lower form, by over 0.02 J/m², in 3 of 34 films with an ending or moved ions that keep their phase. The largest gain was 0.09 J/m², or 8% of their mean surface energy. The records give the forms so found, but a film with no such start may have missed as much."], "members": [{"member": "1 × (H2O taken up) on each face", "r²SCAN+rVV10": 378.0, "r²SCAN": 311.8, "PBEsol": 328.3, "LDA": 374.7, "one-shot HSE06": 276.7, "HSE06": 277.5}, {"member": "2 × (H2O taken up) on each face", "r²SCAN+rVV10": 70.0, "r²SCAN": 36.0, "PBEsol": 56.4, "LDA": 19.7, "one-shot HSE06": 42.6, "HSE06": 42.8}], "agreement": {"margin": 3.0, "all methods": {"on_each_member's_sign": {"agree": 2, "disagree": 0}, "on_each_pair's_order": {"agree": 1, "disagree": 0}}, "r²SCAN against r²SCAN+rVV10": {"on_each_member's_sign": {"agree": 2, "disagree": 0}, "on_each_pair's_order": {"agree": 1, "disagree": 0}, "mean_difference": -50.1, "mean_absolute_difference_as_percent_of_the_mean_size": 22.4, "mean_absolute_difference_in_changes_between_members_as_percent_of_their_mean_size": 10.5}, "PBEsol against r²SCAN+rVV10": {"on_each_member's_sign": {"agree": 2, "disagree": 0}, "on_each_pair's_order": {"agree": 1, "disagree": 0}, "mean_difference": -31.6, "mean_absolute_difference_as_percent_of_the_mean_size": 14.1, "mean_absolute_difference_in_changes_between_members_as_percent_of_their_mean_size": 11.7}, "LDA against r²SCAN+rVV10": {"on_each_member's_sign": {"agree": 2, "disagree": 0}, "on_each_pair's_order": {"agree": 1, "disagree": 0}, "mean_difference": -26.8, "mean_absolute_difference_as_percent_of_the_mean_size": 12.0, "mean_absolute_difference_in_changes_between_members_as_percent_of_their_mean_size": 15.3}, "one-shot HSE06 against r²SCAN+rVV10": {"on_each_member's_sign": {"agree": 2, "disagree": 0}, "on_each_pair's_order": {"agree": 1, "disagree": 0}, "mean_difference": -64.4, "mean_absolute_difference_as_percent_of_the_mean_size": 28.7, "mean_absolute_difference_in_changes_between_members_as_percent_of_their_mean_size": 24.0}, "HSE06 against r²SCAN+rVV10": {"on_each_member's_sign": {"agree": 2, "disagree": 0}, "on_each_pair's_order": {"agree": 1, "disagree": 0}, "mean_difference": -63.9, "mean_absolute_difference_as_percent_of_the_mean_size": 28.5, "mean_absolute_difference_in_changes_between_members_as_percent_of_their_mean_size": 23.8}}}, {"quantity": "the energy of the change from the bare film, against free H2O at 0 K, in eV for each (H2O taken up)", "methods_and_checks": ["Single points, in VASP unless another code is named, on r²SCAN+rVV10 structures that the learned potential PET-MAD searched, at 0 K with static nuclei. One-shot HSE06 is HSE06's energy and levels on r²SCAN+rVV10's orbitals, without self-consistency. r²SCAN+rVV10's adsorption energies of water, with no vibrations, against 10 heats measured on oxides' powders: 39% off on average (our mark is 25%), and 10 are too large in size; the changes between them are 59% off (mark 50%), and 26 of 33 go the right way. This missed our marks. r²SCAN+rVV10's adsorption energies of water and ammonia, with no vibrations, against 6 from thermal desorption off single faces of TiO2 and MgO: 24% off on average (our mark is 25%), and 5 are too large in size; the changes between them are 40% off (mark 50%), and 6 of 6 go the right way. This met our marks. r²SCAN+rVV10's surface energies with water, against 7 measured on powders: 62% off on average (our mark is 25%), and 0 are too large in size; the changes between them are 92% off (mark 50%), and 13 of 17 go the right way. This missed our marks. A search with twice the effort, from another seed, found a lower form, by over 0.02 J/m², in 3 of 34 films with an ending or moved ions that keep their phase. The largest gain was 0.09 J/m², or 8% of their mean surface energy. The records give the forms so found, but a film with no such start may have missed as much."], "members": [{"member": "1 × (H2O taken up) on each face", "r²SCAN+rVV10": -1.928, "r²SCAN": -1.794, "PBEsol": -1.716, "LDA": -2.088, "one-shot HSE06": -1.623, "HSE06": -1.623}, {"member": "2 × (H2O taken up) on each face", "r²SCAN+rVV10": -1.888, "r²SCAN": -1.725, "PBEsol": -1.674, "LDA": -2.109, "one-shot HSE06": -1.514, "HSE06": -1.516}], "agreement": {"margin": 0.03, "all methods": {"on_each_member's_sign": {"agree": 2, "disagree": 0}, "on_each_pair's_order": {"agree": 0, "disagree": 0, "too_close_to_tell": 1}}, "r²SCAN against r²SCAN+rVV10": {"on_each_member's_sign": {"agree": 2, "disagree": 0}, "on_each_pair's_order": {"agree": 1, "disagree": 0}, "mean_difference": 0.148, "mean_absolute_difference_as_percent_of_the_mean_size": 7.8, "mean_absolute_difference_in_changes_between_members_as_percent_of_their_mean_size": 72.5}, "PBEsol against r²SCAN+rVV10": {"on_each_member's_sign": {"agree": 2, "disagree": 0}, "on_each_pair's_order": {"agree": 1, "disagree": 0}, "mean_difference": 0.213, "mean_absolute_difference_as_percent_of_the_mean_size": 11.2, "mean_absolute_difference_in_changes_between_members_as_percent_of_their_mean_size": 5.0}, "LDA against r²SCAN+rVV10": {"on_each_member's_sign": {"agree": 2, "disagree": 0}, "on_each_pair's_order": {"agree": 0, "disagree": 0, "too_close_to_tell": 1}, "mean_difference": -0.191, "mean_absolute_difference_as_percent_of_the_mean_size": 10.0, "mean_absolute_difference_in_changes_between_members_as_percent_of_their_mean_size": 152.5}, "one-shot HSE06 against r²SCAN+rVV10": {"on_each_member's_sign": {"agree": 2, "disagree": 0}, "on_each_pair's_order": {"agree": 1, "disagree": 0}, "mean_difference": 0.339, "mean_absolute_difference_as_percent_of_the_mean_size": 17.8, "mean_absolute_difference_in_changes_between_members_as_percent_of_their_mean_size": 172.5}, "HSE06 against r²SCAN+rVV10": {"on_each_member's_sign": {"agree": 2, "disagree": 0}, "on_each_pair's_order": {"agree": 1, "disagree": 0}, "mean_difference": 0.338, "mean_absolute_difference_as_percent_of_the_mean_size": 17.7, "mean_absolute_difference_in_changes_between_members_as_percent_of_their_mean_size": 167.5}}}]}